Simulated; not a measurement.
{"formula": "In2O3", "space_group": "Ia-3", "property": "relaxed structure and ground state", "method": {"name": "PBEsol", "program": "VASP 6.6.1", "in_general": "The crystal is relaxed with density functional theory in VASP, a plane-wave PAW code, using PBEsol, a GGA functional, with spin. DFT starts from a learned potential's guess (PET-MAD or PET-OMat) where that lies near the starting structure, and from the starting structure too where the guess goes far. A few collinear magnetic orders are tried wherever a moment survives, and the relaxation keeps the starting symmetry unless such an order lowers it. All this is at 0 K, for perfectly ordered crystals, without zero-point energy, spin–orbit coupling, a Hubbard U or long-range dispersion forces. VASP gives the energies, forces and stresses, and our own optimiser moves the atoms and the cell, with the stress corrected for the finite cutoff."}, "structure": {"cell": {"a": 10.159}, "sites": [["In", "8a", 0, 0, 0], ["In", "24d", 0.284, 0, 0.25], ["O", "48e", 0.0955, 0.14, 0.6322]], "relaxed_in": "PBEsol", "starting_structure": "a measured one from the Crystallography Open Database", "before_relaxation": {"space_group": "Ia-3", "cell": {"a": 10.117}, "sites": [["In", "8a", 0, 0, 0], ["In", "24d", 0.2837, 0, 0.25], ["O", "48e", 0.0942, 0.1412, 0.6296]]}}, "values": {"volume_Å3_per_atom": 13.11, "density_g_per_cm3": 7.03, "formation_energy_eV_per_atom": -1.66, "band_gap_eV": 1.04, "least_direct_gap_eV": 1.04, "magnetic_order": "none"}, "measured": ["Measured at an unlisted temperature: a = 10.117 Å (Marezio, Acta Crystallographica, 1966; COD 2310009). The relaxed volume is 1.2% larger. In the measured cell, the relaxed fractional coordinates put every atom within 0.04 Å of its measured place."], "notes_on_the_results": {"notes": ["Relaxed In₂O₃: space group Ia-3, 40 atoms in the primitive cell, 13.11 Å³ per atom, 7.03 g/cm³", "Neighbours: In1 has 6 O at 2.18 Å [InO₆ octahedron, angles 81 to 99°]. In2 has 6 O (2 at 2.14, 2 at 2.21 and 2 at 2.23 Å). O has 4 In at 2.14 to 2.23 Å. The shortest In–In distance is 3.36 Å.", "Formation energy: −1.660 eV per atom, from tetragonal In (space group I4/mmm) and O₂ molecules.", "Magnetism: no moments survive from a start with parallel spins.", "Band gap (PBEsol): 1.04 eV, direct, at Γ."]}, "run_times": {"this_calculation": ["The learned potential PET-MAD, first guess at the structure, which DFT may not use (40 atoms): 16 s on 4 vCPUs (Intel Xeon).", "VASP, PBEsol single point, 2 runs (40 atoms): 3.4 min (3×3×3 k-mesh, spin-polarised, light settings) and 5.5 min (4×4×4 k-mesh) on 32 vCPUs (AMD EPYC).", "The learned potential PET-OMat, finite-difference Hessian to precondition DFT's relaxation (40 atoms): 17 s on 4 vCPUs (Intel Xeon).", "VASP, PBEsol relaxation (40 atoms, 3×3×3 k-mesh, 3 steps): 5.2 min on 32 vCPUs (Intel Xeon).", "VASP, PBEsol single point with band energies (40 atoms, 3×3×3 k-mesh, bands at 27 k-points): 15 min on 32 vCPUs (AMD EPYC).", "Together these used 16 vCPU-hours."]}}